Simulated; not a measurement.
{"formula": "Cs2RbNdF6", "space_group": "P2_1/c", "property": "refractive index and optical absorption", "method": {"name": "r²SCAN by independent particles, moved to HSE06's gap, without excitons, local fields, phonons or spin–orbit coupling", "program": "our DFT code", "known_error": "We have no test with 4f electrons held in the core, and in our tests on 54 other crystals with direct gaps over 1.2 eV, it missed the refractive index measured below the gap by 3% on average."}, "notes": ["The 4f electrons of Nd are held in the core, so every transition from or to them is missing, and the real crystal can absorb light below these onsets.", "The onsets rest on HSE06's gap, which is too narrow in such halides, and leave out excitons, which lower a real edge and so take back part of that error. In our tests on five, that gap lay from 1.5 eV under the measured edge of absorption to 0.3 above it.", "The remaining notes are on the crystal's structure and ground state.", "Nd is calculated as trivalent, with its 4f electrons held in the core, so their moment and levels are left out. Its PAW file is pslibrary's, regenerated with an added f projector that was set by agreement with VASP.", "The gap in r²SCAN is usually too narrow, but the 4f levels that are left out, above all Pr's and Tb's, can really lie inside a wide gap, and make the real one narrower still."], "values": {"refractive_index_at_long_wavelengths": 1.47, "electronic_permittivity": 2.15, "refractive_index_at_589_nm": 1.47, "birefringence_at_long_wavelengths": 0.003, "birefringence_at_589_nm": 0.003, "abbe_number": 83, "onset_of_direct_absorption_at_1_per_μm_eV": 8.45, "onset_above_band_gap_eV": 0.14, "onset_of_direct_absorption_at_10_per_μm_eV": 9.52, "direct_absorption_at_589_nm_per_μm": 0, "efficiency_of_an_ideal_solar_cell_0.5_μm_thick_by_direct_absorption_percent": 0.0}, "structure": {"cell": {"a": 6.884, "b": 7.009, "c": 11.911, "beta": 125.12}, "sites": [["Cs", "4e", 0.2374, 0.0388, 0.7488], ["Rb", "2a", 0, 0, 0], ["Nd", "2d", 0.5, 0, 0.5], ["F", "4e", 0.1958, 0.189, 0.4598], ["F", "4e", 0.2625, 0.7389, 0.4479], ["F", "4e", 0.3612, 0.0353, 0.2748]], "relaxed_in": "r²SCAN", "starting_structure": "a calculated one from the Alexandria database"}, "ground_state": {"method": "r²SCAN", "program": "our DFT code", "energy_above_hull_meV_per_atom": 24, "magnetic_order_without_4f_moments": "none"}, "notes_on_the_results": {"notes": ["Every transition is moved up by 1.23 eV, which makes the least direct gap 8.31 eV, as in HSE06. That is also its band gap.", "The transition across r²SCAN's least direct gap, at Γ, is weak: its Kane energy 2|p|²/m is 0.69 eV, as a mean over polarisations. That is summed over the 4 transitions within about 0.03 eV of the lowest. The first transition at that point whose mean Kane energy is 1 eV or more lies 0.24 eV higher.", "The polarisations' onsets lie close together: their spread, from where one reaches 1 per μm to where all do, is 0.06 eV.", "Up to 15 eV, the mean ε₂, smoothed by 0.1 eV, has peaks of 3.2 at 10.2 eV, 2.0 at 10.8 eV and 3.0 at 14.1 eV."]}, "run_times": {"this_property": ["Our DFT code, HSE06 single point with band energies (20 atoms, 12 k-points, bands at 7 k-points): 3.9 min on 16 vCPUs (Intel Xeon).", "Our DFT code, r²SCAN single point with independent-particle optics (20 atoms, 36 k-points, 18-point k-mesh for the optics, 191 bands, k·p interpolation between the k-points): 2.4 min on 4 vCPUs (Intel Xeon).", "Our DFT code, r²SCAN single point with independent-particle optics (20 atoms, 36 k-points, 1 k-point for the optics, 72 empty bands): 56 s on 4 vCPUs (Intel Xeon).", "Together these used 76 vCPU-minutes."]}}